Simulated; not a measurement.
{"formula": "GeO2", "space_group": "P1", "property": "spin–orbit splittings at the band edges", "method": {"name": "r²SCAN with spin–orbit coupling", "program": "dft", "known_error": "In our tests on 11 semiconductors with no atom heavier than tellurium, r²SCAN's split-off energies were typically 5% under the measured ones (in Carrier and Wei, arXiv:cond-mat/0403409), while its gaps are usually too narrow, and its spin splittings have had only one test against measurement (Sakano et al., arXiv:1205.3005)."}, "notes": ["The bands, and so the gap, were made self-consistent with spin–orbit coupling, with no atom moved.", "The remaining notes are on the crystal's structure and ground state.", "The gap in r²SCAN is typically 20 to 30% too narrow, by our tests."], "caution": "The crystal's structure or ground state is in some doubt; see the notes after the results.", "values": {"r²SCAN_gap_without_the_coupling_eV": 4.07, "r²SCAN_gap_with_the_coupling_eV": 4.07, "valence_top_at": "Γ", "conduction_bottom_at": "Γ", "valence_spin_splitting_meV": 0, "valence_spin_splitting_coefficient_α_eV_Å": "under 0.05", "conduction_spin_splitting_meV": 0, "conduction_spin_splitting_coefficient_α_eV_Å": "under 0.05"}, "measured": ["Measured on GeO2 (rutile, P42/mnm): band gap 4.6 eV.", "Measured on GeO2 (rutile, P42/mnm): band gap 4.68 eV.", "Measured on GeO2 (rutile, P42/mnm): band gap 4.6 eV (single crystal, spectroscopic ellipsometry)."], "structure": {"cell": {"a": 5.34, "b": 5.547, "c": 7.365, "alpha": 71.56, "beta": 73.22, "gamma": 84.91}, "sites": [["Ge", "1a", 0, 0, 0], ["Ge", "1a", 0.0706, 0.9195, 0.4521], ["Ge", "1a", 0.4875, -0.0197, 0.6488], ["Ge", "1a", 0.7996, 0.558, 0.8516], ["O", "1a", 0.036, 0.6117, 0.6213], ["O", "1a", 0.0895, 0.9037, 0.2198], ["O", "1a", 0.2777, 0.1312, 0.8077], ["O", "1a", 0.3721, 0.0295, 0.4407], ["O", "1a", 0.5019, 0.6622, 0.7961], ["O", "1a", 0.7657, 0.2407, 0.9926], ["O", "1a", 0.8086, 0.1023, 0.551], ["O", "1a", 0.8689, 0.7275, -0.0047]], "relaxed_in": "r²SCAN", "starting_structure": "a calculated one from the Open Quantum Materials Database"}, "ground_state": {"method": "r²SCAN", "program": "dft", "energy_above_hull_meV_per_atom": 132, "magnetic_order": "none"}, "notes_on_the_results": {"notes": ["Without the coupling, neither edge is a threefold level that lies clear of the other bands, so no split-off energy is given.", "Spins at the valence edge: the band's two branches lie within 1 meV of each other. Near Γ they have no splitting that is linear in k, or one with a coefficient under 0.05 eV Å. The fit gives about 0.007, which is too small to be resolved here.", "Spins at the conduction edge: the band's two branches lie within 1 meV of each other. Near Γ they have no splitting that is linear in k, or one with a coefficient under 0.05 eV Å.", "The remaining notes are on the crystal's structure and ground state.", "The crystal's relaxation moved far from the starting structure.", "The crystal lies 132 meV per atom above another structure of this formula, one from the Materials Project in space group P4_2/mnm."]}, "run_times": {"this_property": ["r²SCAN+SOC single point with band energies (12 atoms, 48 k-points, with a search for the band edges over many further k-points): 95 s on 16 vCPUs (Intel Xeon)."]}}